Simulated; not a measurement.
{"formula": "Sr2Ag4Zn", "space_group": "P2_1/m", "property": "orbital make-up of the electronic states", "method": {"name": "r²SCAN, with Löwdin's projections of the states", "program": "our DFT code", "known_error": "In our tests on 61 crystals, our DFT code and VASP agreed within 0.05 eV on a centre and 1 point on a share nine times in ten, but another choice of orbitals often changes a share by 10 to 60% of itself, and typically moves a centre by 0.1 eV, or by 0.3 for an early metal's d and 0.7 for a metal's p."}, "notes": ["Our DFT code projects the states on free atoms' orbitals, made orthogonal by Löwdin's method, and our own script averages over energy, so counts and shares are approximate.", "A shell's centre is the mean energy of the middle 80% of its filled states, over all its element's atoms, and its marks are the means around their 10% and 90% points. Its count includes its share of the bonds, so a formally empty shell has one too.", "In our tests against measurement (in arXiv:1505.05245 and arXiv:2007.11150), r²SCAN put the d states of Zn and Cd 1.6 to 3.2 eV too high.", "Energies are from the Fermi level, and states are counted down to −12 eV, or −17 for Zn 3d. A shell may have gaps between its marks, so its centre is a mean and needn't be a level. Weight in a distant band can pull a mark far out, and the centre too.", "Densities of states are of both spins, and are converged to about 5%, except beside narrow peaks and in dips. Those at the Fermi level are averaged over about 0.1 eV, so beside a steep edge they take in its tail.", "The empty d shell of Sr is projected on for the shares, and not for the counts.", "The d shell of Sr is wide enough to take in part of the neighbours' states, so its weight at the Fermi level can be too high."], "caution": "Some of these results are doubtful; see the notes after them.", "structure": {"cell": {"a": 6.11, "b": 6.393, "c": 9.012, "beta": 103.94}, "sites": [["Sr", "2e", 0.1272, 0.25, 0.401], ["Sr", "2e", 0.7306, 0.25, 0.9717], ["Ag", "2e", 0.274, 0.25, 0.0751], ["Ag", "2e", 0.7075, 0.25, 0.5944], ["Ag", "4f", 0.4039, 0.5317, 0.6957], ["Zn", "2e", 0.1302, 0.25, 0.7746]], "relaxed_in": "r²SCAN", "starting_structure": "a calculated one from the Alexandria database"}, "values": {"filled_shells": {"Ag 4d": {"electrons_per_atom": 9.9, "centre_eV": -5.0, "lower_mark_eV": -5.8, "upper_mark_eV": -4.1}, "Zn 3d": {"electrons_per_atom": 10.0, "centre_eV": -7.34, "lower_mark_eV": -7.4, "upper_mark_eV": -7.1}}, "states_at_the_fermi_level_per_eV_per_atom": 0.39, "mean_states_per_eV_per_atom_in_ranges_from_the_fermi_level": {"−1.5 to 0 eV": 0.33, "−0.3 to 0 eV": 0.39, "0 to 0.3 eV": 0.38, "0 to 1.5 eV": 0.53}, "shares_at_the_fermi_level_percent": {"Sr 4d": 39, "Ag 4d": 4, "the rest": 57}, "states_at_the_fermi_level_per_eV_per_atom_of_its_element": {"Sr 4d": 0.53, "Ag 4d": 0.029, "Zn 3d": 0.004}}, "ground_state": {"method": "r²SCAN", "program": "our DFT code", "energy_above_hull_meV_per_atom": 43, "magnetic_order": "none"}, "notes_on_the_results": {"notes": ["Within 1.5 eV of the Fermi level the density of states, per eV and atom and averaged over about 0.1 eV, is highest (0.74) at the upper end of that range. Within 1.5 eV of the Fermi level it is lowest (0.27) at the lower end of that range.", "The rest of the states lies in shells that aren't named, such as most elements' outer s, or in no orbital, as between the atoms. At the Fermi level it is so large that the named shells are a poor description. Most metals' empty p shells aren't projected on, so their neighbours' counts and shares take in part of that weight."]}, "run_times": {"this_property": ["Our DFT code, r²SCAN single point with density of states, 2 runs (14 atoms, 144 k-points, 968-point k-mesh for the density of states): 67 to 71 s each on 16 vCPUs (AMD EPYC).", "Of these, the runs added for the analysis of the shells (methods run: r²SCAN) used 18 vCPU-minutes.", "Of these, the runs added for the analysis of the Fermi level (methods run: r²SCAN) used 19 vCPU-minutes.", "A calculation may also rest on runs that weren't added for it."]}}